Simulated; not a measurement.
{"series": "The antiphase boundary on (1 1 0), with a shift of 1/2[1 -1 1] in B2 RhAl, by normal strain", "what_changes": "the normal strain", "about": "These values are gathered from the members' own records, and the series may have further members that aren't given here. A pair of members is compared in the methods that have both. The methods disagree on it if two put it in opposite orders, each by more than any stated margin, and it's otherwise too close to tell if one is within that margin. Signs are counted likewise. A percentage is null where the mean size is within the margin. Agreement between methods doesn't show that they're right.", "quantities": [{"quantity": "the fault's energy, in mJ/m²", "methods_and_checks": [{"for": ["−3% of normal strain", "+3% of normal strain"], "about": "r²SCAN relaxed a member in the DFT code, with plane waves and PAW, and any other functional is a single point on that structure, scaled to its own volume but for HSE06 and TASK. The strain lies along the normal, with the plane's lattice held, and the crystal free to shear. Every functional's energy is at r²SCAN's constant normal stress, and counts the work done against that, which is most of the strain's effect, so their agreement on it says little. This method missed its check against measurements. On 15 faults in eight ordered metals the median error was 41% (57 mJ/m²), 13 were too high, seven of them twofold or more, and only 52 of 75 pairs were in the right order. The effect of strain or of carriers hasn't been checked against measurements."}, {"for": ["none"], "about": "r²SCAN relaxed a member in the DFT code, with plane waves and PAW, and any other functional is a single point on that structure, scaled to its own volume but for HSE06 and TASK. This method missed its check against measurements. On 15 faults in eight ordered metals the median error was 41% (57 mJ/m²), 13 were too high, seven of them twofold or more, and only 52 of 75 pairs were in the right order."}], "members": [{"member": "−3% of normal strain", "r2SCAN": 978.0, "PBEsol": 925.0, "RPBE": 832.0, "LDA": 932.0}, {"member": "none", "r2SCAN": 744.0, "PBEsol": 691.0, "RPBE": 592.0, "LDA": 698.0}, {"member": "+3% of normal strain", "r2SCAN": 534.0, "PBEsol": 485.0, "RPBE": 379.0, "LDA": 491.0}], "agreement": {"margin": 2.0, "all methods": {"on_each_member's_sign": {"agree": 3, "disagree": 0}, "on_each_pair's_order": {"agree": 3, "disagree": 0}}, "PBEsol against r2SCAN": {"on_each_member's_sign": {"agree": 3, "disagree": 0}, "on_each_pair's_order": {"agree": 3, "disagree": 0}, "mean_difference": -51.7, "mean_absolute_difference_as_percent_of_the_mean_size": 6.9, "mean_absolute_difference_in_changes_between_members_as_percent_of_their_mean_size": 0.9}, "RPBE against r2SCAN": {"on_each_member's_sign": {"agree": 3, "disagree": 0}, "on_each_pair's_order": {"agree": 3, "disagree": 0}, "mean_difference": -151.0, "mean_absolute_difference_as_percent_of_the_mean_size": 20.1, "mean_absolute_difference_in_changes_between_members_as_percent_of_their_mean_size": 2.0}, "LDA against r2SCAN": {"on_each_member's_sign": {"agree": 3, "disagree": 0}, "on_each_pair's_order": {"agree": 3, "disagree": 0}, "mean_difference": -45.0, "mean_absolute_difference_as_percent_of_the_mean_size": 6.0, "mean_absolute_difference_in_changes_between_members_as_percent_of_their_mean_size": 0.7}}}]}